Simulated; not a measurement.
{"material": "amorphous Sb₃₇Se₅₁S₁₂", "family": "selector and phase-change alloys", "design": {"base": "Se", "second": "S", "second_percent": 12, "third": "Sb", "third_percent": 37, "fourth": null, "fourth_percent": 0}, "nominal_atomic_percent": {"S": 12.0, "Sb": 37.0, "Se": 51.0}, "method": "A learned potential (a NEP) made 4 melts of about 100 atoms at 1400 K. The DFT code then cooled them on r²SCAN+rVV10's own forces, from 1200 to 300 K at 14 K/ps under 0.3 GPa, at Γ, with large-core PAW datasets, a cutoff of 300 eV, a smearing of 0.15 eV, steps of 7 fs and a loose convergence of the electrons. It then relaxed the atoms and the volume at 0 K, with its usual datasets. The load was chosen to bring six trial glasses near their measured densities when a learned potential cooled them. So fast a quench leaves more disorder than a real glass has, and the composition may really crystallise or unmix. The DFT code calculated the cells in r²SCAN+rVV10 at Γ, without spin. A cell counts as relaxed if no force is over 0.15 eV/Å. A learned potential proposes how the ions follow a strain or a field, and directions in which it slides are pinned. That can leave one cell's modulus a fifth too high. The moduli are Voigt's averages, an upper bound. Neighbours are counted within 0.4 Å of the sum of their covalent radii but not across four-membered rings, and their means are over the atoms. The mean bond length averages each kind of bond's median. The formation energy is from the elements' crystals, in the same build and at the same cutoff but on their own k-meshes, with no correction. The electrons' responses are plain r²SCAN's. ε∞ and the Born charges are by perturbation theory, on a shifted 2×2×2 mesh. The spectrum is the DFT code's, of independent electrons on a 2×2×2 mesh, with the empty bands raised by HSE06's shift. Tauc's line is fitted where α is 100,000 to 400,000 per cm. The index is at 1550 nm, from that spectrum alone. The index leaves out the defects' absorption, below the Tauc gap or under 0.25 eV in r²SCAN. From that cut up to the foot of the range of Tauc's fit, or to 0.2 eV above the cut if that is higher, ε₂ is capped by a curve of Tauc's form, (1 − cut/E)², which is scaled to meet the spectrum there, so that ε₂ falls to zero with no step. That shape is a choice. The index's standard error holds the cut and the cap still. A nearly gapless cell's index can be a fifth from the others'. In plain r²SCAN the mean gap of the cells is 1.21 eV at Γ, but 1.12 eV on the spectrum's mesh, so a gap at Γ can overstate a cell's band gap.", "check_against_measurements": "None of these values has been checked against measurements.", "density_g_per_cm3": {"mean": 4.864, "standard_error": 0.009, "cells": 4}, "youngs_modulus_gpa": null, "refractive_index": {"mean": 3.041, "standard_error": 0.015, "cells": 4}, "static_dielectric_constant": {"mean": 22.077, "standard_error": 1.759, "cells": 4}, "tauc_gap_ev": {"mean": 1.525, "standard_error": 0.042, "cells": 4}, "mean_coordination": {"mean": 2.46, "standard_error": 0.023, "cells": 4}, "mean_bond_length_angstrom": {"mean": 2.584, "standard_error": 0.003, "cells": 4}, "formation_energy_ev_per_atom": {"mean": -0.166, "standard_error": 0.004, "cells": 4}, "reuss_lower_bound_on_youngs_modulus_gpa": null, "neighbours": {"S": {"Sb": {"number": 1.938, "median_distance_angstrom": 2.483}, "Se": {"number": 0.104, "median_distance_angstrom": 2.229}}, "Sb": {"S": {"number": 0.628, "median_distance_angstrom": 2.483}, "Sb": {"number": 0.041, "median_distance_angstrom": 2.938}, "Se": {"number": 2.453, "median_distance_angstrom": 2.629}}, "Se": {"S": {"number": 0.025, "median_distance_angstrom": 2.229}, "Sb": {"number": 1.779, "median_distance_angstrom": 2.629}, "Se": {"number": 0.275, "median_distance_angstrom": 2.361}}}, "spectrum": {"note": "Near and below the gap it includes the defect states that so fast a quench leaves. There one cell's transition can dominate, and so coarse a mesh can exaggerate it.", "photon_energy_ev": [0.5, 1.0, 1.5, 2.0, 2.5, 3.0, 3.5, 4.0, 4.5], "epsilon_2": [0.0, 0.0, 0.105, 2.465, 6.938, 10.282, 11.984, 12.685, 11.829]}, "each_cells_hse06_gap_between_levels_at_gamma_ev": [1.673, 1.245, 1.659, 1.884], "hse06_shift_of_the_spectrum_ev": 0.419, "each_cells_refractive_index": [3.082, 3.037, 3.035, 3.008], "notes_on_the_results": {"why_null": "Values of youngs_modulus_gpa and reuss_lower_bound_on_youngs_modulus_gpa that aren't known to be sound are left out.", "remarks": ["HSE06's highest filled and lowest empty levels at Γ may be a defect's.", "HSE06's shift is how much further apart it puts the six levels on each side of the gap, on average, than r²SCAN does.", "Tauc's line is fitted to the cells' mean r²SCAN spectrum of independent electrons, raised by HSE06's shift, where α is 100,000 to 400,000 cm⁻¹.", "The cells that have a spectrum have a mean density of 4.864 g/cm³.", "The index depends on the place and the shape of its cut. With a linear ramp from 0.2 eV below the cut to 0.2 eV above it, in place of the cap, it would be 3.044."]}, "run_times": ["melt and quench on a learned NEP in LAMMPS, and an anneal on PET-MAD-S 1.6, of which only 4 hot melts are used here, 6 runs (98 to 102 atoms): 1,059 to 1,266 s each on 4 vCPUs (AMD EPYC).", "r²SCAN+rVV10 dynamics in the DFT code, for one of a quench's four stages, 16 runs (98 to 102 atoms): 229 to 456 s each on one H100.", "r²SCAN+rVV10 relaxation, 4 runs (98 to 102 atoms): 72 to 120 s each on 8 vCPUs (AMD EPYC).", "r²SCAN optical spectrum and HSE06 levels in the DFT code, 4 runs (98 to 102 atoms): 313 to 381 s each on 16 vCPUs (Intel Xeon).", "r²SCAN+rVV10 elastic constants in the DFT code, with the ions' moves proposed by the learned potential PET-MAD-S 1.6, 4 runs (98 to 102 atoms): 183 to 383 s each on 16 vCPUs (AMD EPYC, Intel Xeon).", "r²SCAN response to a field in the DFT code, 4 runs (98 to 102 atoms): 22 to 25 s each on one H100.", "r²SCAN+rVV10 force constants in the DFT code, along moves proposed by the learned potential PET-MAD-S 1.6, 4 runs (98 to 102 atoms): 139 to 387 s each on 16 vCPUs (AMD EPYC, Intel Xeon)."]}